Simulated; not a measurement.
{"formula": "SmAuAl", "space_group": "Pnma", "property": "electric field gradients and quadrupole couplings", "method": {"name": "r²SCAN", "program": "our DFT code", "known_error": "These runs use's own PAW data, which differ from the ground state's."}, "notes": ["The gradients are for atoms at rest. Vzz is the tensor's principal value of largest size. A coupling is the size of eQVzz/h, for the isotope's tabulated quadrupole moment Q (Stone, IAEA, INDC(NDS)-0833, 2021).", "Spin–orbit coupling is left out, which can move the gradients at and beside Au. In our tests it moved some heavy elements' by next to nothing, and Bi's in Bi₂Se₃ by over half.", "In our tests on five metals of lanthanides with 4f in the core, each relaxed in both codes, our DFT code's and VASP's gradients at atoms other than the lanthanide and Pt differed by up to a quarter, and small ones and their asymmetries by more.", "Any hyperfine field from the 4f moments of Sm is left out.", "The remaining notes are on the crystal's structure and ground state.", "Sm is calculated as trivalent, with its 4f electrons held in the core, so their moment and levels are left out. Its PAW file is pslibrary's, regenerated with an added f projector that was set by agreement with VASP.", "The ground state's values with spin–orbit coupling are our DFT code's without it, plus the changes that VASP finds in r²SCAN, since our DFT code can't add it with our PAW files that hold 4f electrons in the core."], "caution": "Some of these results are doubtful; see the notes after them.", "structure": {"cell": {"a": 7.373, "b": 4.51, "c": 7.782}, "sites": [["Sm", "4c", 0.0082, 0.25, 0.1967], ["Au", "4c", 0.2924, 0.25, 0.9067], ["Al", "4c", 0.1728, 0.25, 0.5793]], "relaxed_in": "r²SCAN", "starting_structure": "a calculated one from the Materials Project"}, "values": {"sites": {"Sm": {"Vzz_1e21_V_per_m2": null}, "Au": {"Vzz_1e21_V_per_m2": 9.25, "asymmetry": 0.91, "Vzz_axis": "towards a neighbouring Al", "isotope": "197Au", "quadrupole_coupling_size_MHz": 122, "highest_NQR_line_MHz": 69.2}, "Al": {"Vzz_1e21_V_per_m2": 1.52, "asymmetry": 0.34, "isotope": "27Al", "quadrupole_coupling_size_MHz": 5.4, "highest_NQR_line_MHz": 1.58}}}, "ground_state": {"method": "r²SCAN", "program": "our DFT code", "energy_above_hull_meV_per_atom": 0, "magnetic_order_without_4f_moments": "none"}, "notes_on_the_results": {"notes": ["In 10²¹ V/m², Vzz comes out as +8.14 (asymmetry 0.29) at Sm. That isn't given as a value, since the 4f electrons are frozen as a round shell, which leaves out their own gradient.", "By Löwdin's projections in our DFT code, Au's d orbitals hold 9.51 electrons, and dxy + dx²−y² − (dxz + dyz)/2 − dz² is −0.02, with z along the axis of Vzz. These counts move charge from anions to cations, so they compare only between sites with like neighbours, and to about 0.03 electron. A positive imbalance makes Vzz more positive, but uneven p orbitals, which aren't counted, often outweigh it.", "The gradient at Au is less sure than the known error says. Those of linear gold(I) were 11 to 38% too small, and those of square-planar gold(III) up to 1.9 mm/s off, most of all where the measured one is near zero.", "At Al, a coarser mesh of k-points may change the gradient by up to a quarter, or by 0.04 × 10²¹ V/m² where it is small.", "Where the asymmetry is near 1, Vzz's sign and axis say little.", "The remaining notes are on the crystal's structure and ground state.", "Learned potentials relaxed some other structures of this formula and put them higher, and DFT didn't calculate them, so one may still be lower."]}, "run_times": {"this_property": ["Our DFT code, r²SCAN single point with electric field gradients (12 atoms, 672 k-points): 40 s on 4 vCPUs (Intel Xeon).", "Our DFT code, r²SCAN single point with electric field gradients on a coarser k-mesh as a check (12 atoms, 350 k-points): 71 s on 4 vCPUs (Intel Xeon).", "Our DFT code, r²SCAN single point (12 atoms, 350 k-points): 14 s on 16 vCPUs (AMD EPYC).", "Together these used 11 vCPU-minutes."]}}